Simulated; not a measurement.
{"formula": "TaPd2", "space_group": "Immm", "property": "surface energy and work function", "of": {"face": "(1 1 0)", "termination": "TaPd2, with TaPd2 at 2.30 Å beneath it as cut"}, "method": {"name": "r²SCAN on a slab", "program": "dft", "known_error": "In our r²SCAN tests, work functions were 0.2 eV too low on average and up to 0.7 (37 faces of 16 crystals), and five elements' mean surface energies within 21% of measurement; compounds' are untested."}, "notes": ["The surface stress is rough: in our test on one face of a metal, it went from 0.8 to 1.9 N/m with the mesh and the thickness.", "The cut breaks 19.8 Pd–Pd (2.79 to 2.88 Å), 19.8 Ta–Pd (2.77 Å) and 4.9 Ta–Ta (2.88 Å) bonds per nm², for the two new faces together.", "The slab is bare and stoichiometric. A learned potential (PET-OMat) chose its cut and starting positions, from which r²SCAN relaxed it. A reconstruction may have been missed, and no other thickness was tried.", "The values leave out spin–orbit coupling."], "caution": "The crystal's structure or ground state is in some doubt; see the notes after the results.", "values": {"surface_energy_J_per_m2": 2.04, "work_function_eV": 4.78, "tensile_surface_stress_averaged_over_directions_N_per_m": 2.7, "outer_atoms_move_out_from_slab_middle_A": {"Pd": -0.01, "Ta": -0.07}}, "structure": {"cell": {"a": 2.881, "b": 3.83, "c": 8.447}, "sites": [["Ta", "2a", 0, 0, 0], ["Pd", "4i", 0, 0, 0.335]], "relaxed_in": "r²SCAN", "starting_structure": "a measured one from the Crystallography Open Database", "slab": {"atoms": 21, "thickness_A": 16.1, "surface_cell": {"a": 4.79, "b": 4.86, "gamma": 119.6}}}, "ground_state": {"method": "r²SCAN", "program": "dft", "energy_above_hull_meV_per_atom": 0, "magnetic_order": "none"}, "notes_on_the_results": {"notes": ["The remaining notes are on the crystal's structure and ground state.", "Learned potentials relaxed some other structures of this formula and put them higher, and DFT didn't calculate them, so one may still be lower."]}, "run_times": {"this_property": ["The learned potential PET-OMat, screening and relaxations of candidate slabs, 3 runs (at most 112 atoms): from 18 s (1 face) to 51 s (13 faces) on 16 vCPUs, summing to 88 s.", "r²SCAN relaxation in a fixed cell, 3 runs (cell with vacuum): from 29 s (12 atoms, 130 k-points, 4 steps) to 2.7 min (21 atoms, 64 k-points, 6 steps) on 16 vCPUs (AMD EPYC), summing to 4.2 min.", "r²SCAN single point, 3 runs (cell with vacuum): from 17 s (12 atoms, 285 k-points) to 45 s (21 atoms, 144 k-points) on 16 vCPUs, summing to 1.7 min.", "r²SCAN single point, 3 runs (3 atoms): from 15 s (4,176 k-points) to 79 s (4,560 k-points) on 4 vCPUs, summing to 2.0 min.", "Together these used 2.1 vCPU-hours.", "These runs were for 3 cuts of its faces together."]}}